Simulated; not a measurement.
{"material": "amorphous SiO₂/largely crystalline HfO₂ with an oxide layer of 75% Sc and 25% Mg", "family": "dipole layers between amorphous silica and largely crystalline hafnia", "design": {"dopant": "Mg", "codopant": "Sc", "share": 75}, "added_cations_1e14_per_cm2": {"Mg": 1.81, "Sc": 5.44}, "method": "Learned potentials made this structure. NEP89 quenched the two films, and PET-MAD relaxed them, and then, with every mass set to 25 u, melted the middle of the stack at 5000 K, held it at 3200 K for 4.5 ps, cooled it to 1400 K in 9 ps and then to 100 K, and relaxed it. r²SCAN at 500 eV (PAW, Γ point, dipole correction) then relaxed it for up to 12 steps, towards 0.12 eV/Å. Atoms tagged 0 stayed where the potentials put them, and those tagged 2 moved as one body. The undoped stacks' and crystalline oxides' values were calculated beforehand in the DFT code, with the same PAW files. A threshold shift is the vacuum step of a blank, which is the same stack with a layer of HfO₂, less this stack's.", "check_against_measurements": "This method missed its check: for six elements, differences between mean shifts were 0.32 V off, where 0.25 was allowed and predicting no change gives 0.44. That supports a large change's direction, and not its size. The other quantities are unchecked. Measured with Sc alone, in other stacks: −0.05 V for a whole film of its oxide, with fixed charge taken out (Adachi et al., ECS Transactions 11(4), 157, 2007).", "limits": "There is no silicon channel, gate metal or fixed charge, and the layer was put at the interface by hand. The potentials have no explicit long-range electrostatics. PET-MAD's energies favour large dipoles more than r²SCAN's do, so it probably exaggerates differences between layers. The slab's free faces can set its gap. The melt's height is fixed by an assumed volume for each oxide, which the added thickness mostly repeats.", "note": "This is one small glass. Its step scatters from glass to glass by 0.6 to 1.2 V, depending on the layer, so only the mean of many is a prediction. A state's shares are as the DFT code divides it among the atoms, and another division would give other shares.", "zero_of_the_shifts": "The blank only adds HfO₂ to HfO₂, which should shift nothing, yet its vacuum step lies 0.26 ± 0.05 V from that of the stack with no layer, for an unknown cause. So the zero of these shifts is unsure by about that much, and those from the blank were mostly more negative than the measured ones. This layer's mean shift is negative from the blank and positive from the stack with no layer, so the calculation doesn't show which way it moves a threshold.", "threshold_shift_of_all_cells_V": {"mean": -0.183, "standard_error": 0.07, "cells": 128, "mean_from_the_stack_with_no_layer": 0.082}, "r2SCAN": {"vacuum_step_hafnia_less_silica_eV": -2.72, "slab_gap_eV": 3.657, "highest_filled_state_shares": {"O": 0.96, "Si": 0.02, "Hf": 0.0, "Sc": 0.02, "Mg": 0.01}, "lowest_empty_state_shares": {"O": 0.4, "Si": 0.0, "Hf": 0.16, "Sc": 0.43, "Mg": 0.01}, "threshold_shift_V": 0.895, "largest_force_left_eV_per_angstrom": 0.271, "dopants": {"Mg": {"effective_coordination_number": 4.26, "oxygen_bond_angstrom": 2.053, "share_of_its_oxygens_on_Si": 0.33, "share_of_its_oxygens_on_Hf": 0.67}, "Sc": {"effective_coordination_number": 4.65, "oxygen_bond_angstrom": 2.072, "share_of_its_oxygens_on_Si": 0.52, "share_of_its_oxygens_on_Hf": 0.56}}, "Si_O_Si_bridges": 40, "oxygens_on_one_Si": 16, "O_O_bonds": 0}, "structure_from_the_learned_potentials": {"cell_angstrom": [10.5, 10.5, 29.0], "elements": "O Si O O O O O O Si Si O O O Si O O O Si O O Si O O O Si Si O Si Si Si Si O O O O O O Si Si O Si O Si O O O O O Si Si O O O Si O O O Si O O Si O Si O O Si Si O O O O O Hf O O O Hf O O O O O O O O O Hf O Hf O O O O O O O Hf O O O O O Hf O Hf O O O Hf O Hf Hf Hf O O O Hf O Hf Hf O O O Hf Hf O Hf O Hf O O Hf O O O Hf O Hf Hf Hf O Hf O O O O O O Sc O Sc Mg O O O O O Mg Sc O Sc Sc Sc", "tags": "1100001100011111010100011011000110001000100101011100010010010101011010002121112222112222121221221112211112122222121211112112212221221111121221111111111111111111111", "positions_angstrom": [[3.651, 1.734, 12.591], [0.783, 1.226, 9.571], [7.84, 9.416, 5.918], [8.157, 5.403, 7.708], [1.144, 0.239, 6.165], [3.814, 4.537, 5.906], [7.184, 0.922, 9.823], [6.324, 7.478, 13.965], [5.002, 1.686, 6.441], [2.759, 5.348, 6.868], [5.724, 2.92, 5.695], [4.62, 9.276, 15.523], [4.752, 0.21, 10.141], [7.389, 7.455, 12.728], [6.189, 2.315, 11.754], [10.432, 4.492, 12.407], [7.448, 3.324, 9.216], [9.933, 3.64, 11.096], [1.737, 1.59, 8.287], [6.49, 7.208, 11.419], [8.158, 5.497, 6.08], [0.932, 2.723, 5.967], [3.029, 6.828, 6.287], [9.41, 4.83, 10.098], [9.915, 8.6, 12.015], [9.995, 9.21, 8.971], [9.906, 8.556, 10.431], [1.305, 1.718, 15.848], [6.322, 9.556, 6.484], [4.019, 7.942, 6.903], [8.679, 4.283, 8.758], [5.088, 5.428, 10.264], [3.597, 9.56, 12.92], [1.177, 5.092, 6.767], [6.14, 9.698, 8.102], [0.122, 8.522, 5.922], [1.066, 0.79, 14.461], [4.744, 5.787, 8.765], [5.435, 4.437, 6.149], [9.903, 0.354, 9.02], [5.229, 6.177, 11.676], [5.652, 0.36, 5.824], [0.051, 3.935, 6.545], [5.59, 5.019, 12.755], [9.838, 3.474, 7.94], [5.942, 1.101, 15.995], [8.956, 8.503, 7.958], [1.567, 0.377, 10.676], [10.117, 10.492, 14.204], [7.337, 2.355, 10.576], [4.578, 7.365, 8.339], [5.369, 8.294, 6.071], [9.338, 4.465, 5.591], [9.943, 5.872, 13.116], [8.583, 6.984, 5.68], [2.973, 9.179, 6.812], [8.685, 2.662, 11.444], [1.333, 9.26, 6.769], [5.412, 1.902, 7.986], [0.484, 2.666, 10.365], [9.041, 8.372, 6.336], [8.338, 6.156, 12.992], [1.845, 1.586, 6.668], [0.137, 7.241, 12.565], [5.596, 4.886, 7.712], [6.013, 10.084, 15.393], [5.803, 0.558, 8.992], [3.397, 1.702, 6.258], [0.112, 9.895, 12.71], [3.217, 5.222, 8.451], [0.969, 8.95, 8.326], [6.674, 5.241, 5.451], [6.488, 7.775, 23.123], [8.928, 1.016, 14.191], [10.445, 6.036, 23.496], [9.333, 6.056, 19.89], [7.988, 9.369, 18.104], [7.217, 9.399, 16.265], [2.386, 9.533, 23.544], [5.191, 9.524, 23.493], [2.705, 4.277, 21.72], [10.486, 4.288, 21.533], [3.949, 9.519, 19.952], [5.992, 2.274, 18.447], [2.387, 6.027, 23.537], [7.961, 0.778, 21.732], [6.487, 0.776, 23.12], [7.633, 9.529, 23.549], [8.141, 5.987, 18.17], [10.492, 0.78, 21.536], [4.009, 7.87, 17.846], [10.437, 2.54, 23.487], [2.711, 0.778, 21.728], [6.988, 4.524, 18.906], [5.242, 7.77, 21.534], [7.964, 7.782, 21.738], [0.279, 4.233, 19.447], [2.812, 2.248, 15.674], [6.97, 7.512, 18.627], [5.234, 4.274, 21.527], [2.381, 2.532, 23.538], [1.06, 0.693, 17.092], [4.846, 0.768, 19.366], [1.286, 5.971, 18.933], [4.517, 2.432, 16.551], [10.494, 7.794, 21.544], [3.844, 0.726, 17.687], [7.958, 4.284, 21.726], [3.825, 6.027, 22.01], [7.628, 2.529, 23.538], [9.076, 6.032, 22.022], [1.237, 4.281, 23.116], [5.046, 4.188, 19.354], [5.24, 0.771, 21.532], [1.314, 9.383, 18.943], [5.19, 6.02, 23.488], [5.156, 7.962, 19.411], [9.522, 7.668, 17.705], [0.271, 7.727, 19.434], [4.3, 7.925, 14.028], [5.186, 2.528, 23.485], [10.285, 5.798, 14.723], [7.794, 5.642, 16.214], [1.243, 7.782, 23.126], [1.238, 0.781, 23.121], [8.012, 2.669, 16.363], [3.827, 9.528, 22.015], [7.633, 6.025, 23.547], [9.071, 2.533, 22.013], [9.468, 4.306, 17.833], [10.443, 9.54, 23.507], [3.822, 2.528, 22.008], [4.202, 4.286, 17.515], [1.888, 7.708, 16.346], [6.354, 9.897, 19.087], [9.229, 4.124, 15.654], [1.153, 2.501, 19.171], [6.483, 4.277, 23.115], [0.27, 0.691, 19.048], [9.08, 9.533, 22.027], [2.712, 7.78, 21.731], [7.974, 2.628, 18.314], [8.902, 0.745, 18.135], [9.336, 9.337, 19.811], [8.377, 8.706, 12.546], [4.249, 6.306, 15.264], [7.944, 3.886, 14.171], [5.401, 3.353, 14.863], [6.333, 5.187, 14.658], [9.193, 2.691, 19.917], [0.042, 7.56, 15.883], [2.763, 9.471, 17.392], [9.981, 9.21, 15.146], [6.276, 0.026, 13.815], [4.375, 6.045, 19.826], [3.985, 6.976, 12.265], [3.991, 2.569, 19.955], [4.82, 3.242, 12.872], [7.245, 1.986, 14.528], [0.334, 2.987, 15.766], [5.06, 0.413, 12.078], [2.184, 0.408, 12.524], [3.263, 6.304, 16.978]]}, "structure_after_r2SCAN": {"cell_angstrom": [10.5, 10.5, 29.0], "elements": "O Si O O O O O O Si Si O O O Si O O O Si O O Si O O O Si Si O Si Si Si Si O O O O O O Si Si O Si O Si O O O O O Si Si O O O Si O O O Si O O Si O Si O O Si Si O O O O O Hf O O O Hf O O O O O O O O O Hf O Hf O O O O O O O Hf O O O O O Hf O Hf O O O Hf O Hf Hf Hf O O O Hf O Hf Hf O O O Hf Hf O Hf O Hf O O Hf O O O Hf O Hf Hf Hf O Hf O O O O O O Sc O Sc Mg O O O O O Mg Sc O Sc Sc Sc", "tags": "1100001100011111010100011011000110001000100101011100010010010101011010002121112222112222121221221112211112122222121211112112212221221111121221111111111111111111111", "positions_angstrom": [[3.791, 1.637, 12.531], [0.797, 1.207, 9.556], [7.84, 9.416, 5.918], [8.157, 5.403, 7.708], [1.144, 0.239, 6.165], [3.814, 4.537, 5.906], [7.196, 0.9, 9.796], [6.354, 7.478, 14.006], [5.002, 1.686, 6.441], [2.759, 5.348, 6.868], [5.724, 2.92, 5.695], [4.858, 9.286, 15.497], [4.763, 0.204, 10.128], [7.387, 7.51, 12.762], [6.344, 2.234, 11.817], [10.47, 4.483, 12.361], [7.448, 3.324, 9.216], [9.991, 3.613, 11.054], [1.737, 1.59, 8.287], [6.445, 7.301, 11.469], [8.158, 5.497, 6.08], [0.932, 2.723, 5.967], [3.029, 6.828, 6.287], [9.425, 4.814, 10.095], [9.943, 8.587, 11.979], [9.995, 9.21, 8.971], [9.867, 8.529, 10.406], [1.66, 1.734, 15.61], [6.322, 9.556, 6.484], [4.019, 7.942, 6.903], [8.679, 4.283, 8.758], [5.071, 5.497, 10.28], [3.75, 9.461, 12.916], [1.177, 5.092, 6.767], [6.14, 9.698, 8.102], [0.122, 8.522, 5.922], [1.33, 0.774, 14.277], [4.744, 5.787, 8.765], [5.435, 4.437, 6.149], [9.903, 0.354, 9.02], [5.251, 6.18, 11.721], [5.652, 0.36, 5.824], [0.051, 3.935, 6.545], [5.763, 4.963, 12.671], [9.838, 3.474, 7.94], [6.298, 1.022, 15.824], [8.956, 8.503, 7.958], [1.594, 0.309, 10.603], [10.373, 10.471, 14.131], [7.398, 2.316, 10.553], [4.578, 7.365, 8.339], [5.369, 8.294, 6.071], [9.338, 4.465, 5.591], [9.964, 5.872, 13.035], [8.583, 6.984, 5.68], [2.973, 9.179, 6.812], [8.778, 2.585, 11.376], [1.333, 9.26, 6.769], [5.412, 1.902, 7.986], [0.575, 2.656, 10.361], [9.041, 8.372, 6.336], [8.358, 6.194, 12.999], [1.845, 1.586, 6.668], [0.181, 7.223, 12.486], [5.596, 4.886, 7.712], [6.298, 9.999, 15.228], [5.804, 0.559, 8.974], [3.397, 1.702, 6.258], [0.247, 9.83, 12.641], [3.217, 5.222, 8.451], [0.969, 8.95, 8.326], [6.674, 5.241, 5.451], [7.057, 7.684, 22.887], [9.171, 0.968, 14.137], [11.013, 5.946, 23.26], [9.917, 5.969, 19.652], [8.454, 9.278, 17.787], [7.533, 9.285, 16.039], [2.955, 9.442, 23.307], [5.76, 9.433, 23.256], [3.274, 4.186, 21.483], [11.054, 4.197, 21.297], [4.47, 9.426, 19.735], [6.484, 2.197, 18.276], [2.956, 5.936, 23.301], [8.53, 0.687, 21.496], [7.056, 0.685, 22.883], [8.202, 9.438, 23.313], [8.634, 5.895, 17.946], [11.06, 0.688, 21.3], [4.384, 7.743, 17.693], [11.006, 2.449, 23.251], [3.28, 0.687, 21.492], [7.516, 4.444, 18.759], [5.81, 7.678, 21.298], [8.532, 7.691, 21.502], [0.776, 4.145, 19.168], [3.183, 2.204, 15.469], [7.475, 7.426, 18.409], [5.803, 4.183, 21.291], [2.95, 2.441, 23.302], [1.412, 0.737, 16.863], [5.346, 0.678, 19.148], [1.813, 5.903, 18.492], [4.881, 2.363, 16.371], [11.062, 7.703, 21.307], [4.247, 0.69, 17.536], [8.526, 4.193, 21.49], [4.394, 5.936, 21.774], [8.197, 2.438, 23.302], [9.644, 5.941, 21.786], [1.806, 4.19, 22.88], [5.589, 4.078, 19.165], [5.809, 0.68, 21.296], [1.799, 9.291, 18.567], [5.759, 5.929, 23.252], [5.648, 7.871, 19.17], [10.031, 7.552, 17.435], [0.75, 7.69, 19.171], [4.179, 7.804, 14.201], [5.755, 2.436, 23.249], [10.461, 5.814, 14.607], [8.087, 5.504, 16.074], [1.812, 7.691, 22.89], [1.806, 0.69, 22.885], [8.336, 2.595, 16.173], [4.395, 9.437, 21.779], [8.202, 5.934, 23.311], [9.64, 2.442, 21.777], [9.924, 4.2, 17.601], [11.012, 9.449, 23.271], [4.39, 2.437, 21.772], [4.616, 4.169, 17.398], [2.542, 7.661, 15.65], [6.838, 9.807, 18.798], [9.509, 4.024, 15.413], [1.682, 2.45, 18.915], [7.052, 4.186, 22.879], [0.744, 0.643, 18.783], [9.648, 9.442, 21.791], [3.28, 7.689, 21.495], [8.453, 2.545, 18.095], [9.348, 0.651, 17.911], [9.861, 9.232, 19.558], [8.44, 8.714, 12.579], [4.664, 6.031, 15.302], [8.218, 3.82, 13.966], [5.705, 3.263, 14.71], [6.556, 5.193, 14.547], [9.767, 2.566, 19.674], [0.57, 7.534, 15.612], [3.374, 9.417, 17.067], [10.354, 9.216, 15.134], [6.503, -0.064, 13.658], [4.887, 5.948, 19.603], [3.968, 6.794, 12.471], [4.507, 2.475, 19.749], [4.919, 3.194, 12.804], [7.45, 1.948, 14.235], [0.715, 3.011, 15.502], [5.192, 0.291, 12.049], [2.348, 0.301, 12.394], [3.659, 6.078, 16.988]]}, "run_times": ["melt and quench of 2 cells with the learned potential PET-MAD, 64 runs (163 atoms): 2,967 to 6,470 s each on 4 vCPUs (AMD EPYC, Intel Xeon).", "r²SCAN relaxation, 128 runs (163 atoms): 99 to 826 s each on 16 vCPUs (AMD EPYC, Intel Xeon).", "HSE06 single point, 4 runs (163 atoms): 669 to 952 s each on 16 vCPUs (Intel Xeon)."]}